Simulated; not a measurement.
{"formula": "AgCu2PS4", "space_group": "Pmn2_1", "property": "point defect", "of": {"defect": "Ag vacancy"}, "method": {"name": "HSE06 supercell at one k-point, with the atoms held where r²SCAN left them after a search in PBEsol, and corrected for its size", "program": "VASP 6.6.1, with our DFT code for the band gap and the permittivities, and pydefect 0.10.1 for the correction", "known_error": "This sort of defect wasn't checked systematically, but donors' levels deeper than 0.1 eV were 0.3 eV from measured ones on average, and anion vacancies' 0.5 eV."}, "notes": ["Charges from +1 to −1 were calculated, in a supercell of 64 atoms whose images lie 11.6 Å apart. There, at one mean-value k-point, away from Γ, VASP relaxed six defect structures with PBEsol, and then, with r²SCAN, the best at each charge that the defect held. A relaxation stops, often at its first step in the second functional, once it is predicted to gain under 4 meV more in the first or 8 meV in the second, and that gain is counted. One that runs out of steps may have up to 50 meV left. The size correction (after Kumagai and Oba) uses a static permittivity of 9.3 to 9.8 by axis.", "The remaining notes are on the crystal's structure and ground state.", "r²SCAN puts Cu's and Ag's filled d levels too high, so such a compound's gap is typically 0.6 to 1.1 eV too narrow, and can close."], "caution": "Some of these results are doubtful; see the notes after them.", "structure": {"cell": {"a": 7.634, "b": 6.267, "c": 6.176}, "sites": [["Ag", "2a", 0, 0.1481, 0], ["Cu", "4b", 0.2486, 0.3189, 0.501], ["P", "2a", 0, 0.813, 0.5087], ["S", "2a", 0, 0.1344, 0.5936], ["S", "2a", 0, 0.7789, 0.1741], ["S", "4b", 0.2204, 0.6624, 0.6334]], "relaxed_in": "r²SCAN", "starting_structure": "a calculated one from the Materials Project"}, "values": {"host_band_gap_eV": 2.42, "stable_charges": [0, -1], "transition_levels": [{"charges": "0/-1", "above_valence_band_eV": 0.11, "below_conduction_band_eV": 2.31, "kind": "shallow acceptor"}]}, "ground_state": {"method": "r²SCAN", "program": "our DFT code", "energy_above_hull_meV_per_atom": 0, "magnetic_order": "none"}, "notes_on_the_results": {"notes": ["VASP then ran HSE06 on two of the defect's structures and on the perfect cell, with the atoms held. Those are the states that were stable in r²SCAN or might become so, and the hybrid hasn't tested any other charge. The valence-band top is the perfect cell's highest level, moved by r²SCAN's step from its k-point to the true top, and the gap of 2.4 eV is HSE06's by our DFT code.", "As the Fermi level rises through the gap, the defect's charge goes from 0 to −1. (0/−1) is shallow: no deeper state of its hole was found, and a hydrogen-like model with a calculated band mass of 0.77 free-electron masses binds it by roughly 0.11 eV. No positive state was found to be stable in the gap.", "Counting from the valence-band top, the study from r²SCAN's energies, in the same gap, has (0/−1) shallow, about 0.11 eV from the valence-band top by a hydrogen-like model.", "At a charge of −1, its 4 nearest S (at first 2.51 to 2.58 Å away) move about 0.15 Å inwards.", "In HSE06 some of the charge is in a band at a charge of 0, so that state is left out.", "These further numbers aren't settled. A state at a charge of 0 isn't counted, since some of the charge is in a band. If it is counted, then by HSE06's own states, at 0 and −1, (0/−1) lies 0.12 eV above the valence-band top. The energy of so spread a hole depends on the cell. At its one k-point, the perfect crystal's highest filled level lies 0.16 eV below the valence-band top, and the hole gains up to 0.11 eV by exchange with itself.", "A shallow level's depth isn't the hybrid's own, since the model takes its mass and permittivity from the study in r²SCAN. HSE06 often makes so wide a gap too narrow, by a few tenths of an eV or, in the widest, by over 2 eV, so levels may lie further from one edge or both than is given, and one just inside the true gap may be missed."]}, "run_times": {"this_property": ["Our DFT code, r²SCAN single point (16 atoms, 36 k-points): 14 s on 4 vCPUs (AMD EPYC).", "Our DFT code, HSE06 single point with band energies (16 atoms, 36 k-points, bands at 4 k-points): 96 s on 16 vCPUs (AMD EPYC).", "Our DFT code, r²SCAN single point with band energies (16 atoms, 64 k-points, bands at 4 k-points): 18 s on 4 vCPUs (AMD EPYC).", "Our DFT code, r²SCAN DFPT Γ-point phonons, permittivity and Born charges with their ground state (16 atoms, 54 k-points, 54-point k-mesh for the density and further k-points of its own for the field's response): 81 s on 16 vCPUs (AMD EPYC).", "pydefect, finite-size charge corrections, 6 runs: 2 to 3 s each on 4 vCPUs, summing to 13 s.", "Its runs, timed or not, include those on the perfect crystal, and the semilocal search for the defect's structures."]}}